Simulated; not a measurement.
{"formula": "Mn2CrAl", "space_group": "Fm-3m", "property": "magnetocrystalline anisotropy and orbital moments", "method": {"name": "r²SCAN with spin–orbit coupling, by second variation with a local stand-in for r²SCAN's exchange–correlation kernel in the spins' response", "program": "dft", "known_error": "We haven't tested its orbital moments against measurements."}, "notes": ["In the calculated order, spins are opposed in all of the Cr–Mn pairs at 2.66 Å and in none of the Mn–Mn pairs at 3.07 Å. The real crystal's pattern can be another.", "Orbital moments are means over a site's atoms, within atomic spheres, in second variation, and positive where parallel to the atom's spin.", "The finest k-mesh has 729 points, with 45 empty bands and a smearing of 0.1 eV.", "The remaining notes are on the crystal's structure and ground state.", "r²SCAN can give a metal moments that are too large, or that the real one lacks, and can choose the wrong order.", "r²SCAN's large moments on Mn made several metals' volumes over 5% too large in our tests."], "structure": {"cell": {"a": 6.139}, "sites": [["Mn", "8c", 0.25, 0.25, 0.25], ["Cr", "4a", 0, 0, 0], ["Al", "4b", 0.5, 0.5, 0.5]], "relaxed_in": "r²SCAN", "starting_structure": "a calculated one from the Materials Project"}, "values": {"anisotropy_constant_MJ_per_m3": null, "spin_magnetisation_T": 0.88, "orbital_moments_μB": {"spins along a": {"Mn": 0.004, "Cr": -0.017}}}, "ground_state": {"method": "r²SCAN", "program": "dft", "energy_above_hull_meV_per_atom": 0, "magnetic_order": "ferrimagnetic"}, "notes_on_the_results": {"notes": ["Spin–orbit coupling is added to the collinear state by second variation. In r²SCAN the spin moments within atomic spheres are Mn 3.73, Cr −3.03 μB.", "The crystal and its order are cubic, so to second order in the coupling no direction is favoured. The fourth-order constant that is left isn't calculated. In a metal it is usually some hundredths of a MJ/m³, but can be much more where an atom has a large orbital moment."]}, "run_times": {"this_property": ["r²SCAN single point with force-theorem magnetic anisotropy (4 atoms, 9×9×9 k-mesh, spin-polarised): 18 s on 4 vCPUs (Intel Xeon)."]}}